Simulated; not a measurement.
{"fragment": "SiH2CH3", "formula": "SiCH5", "covered_by": "Cl*, 10 in the cell, or 8.0 a nm²", "face": "tetragonal WSi₂(112)", "about": "Part of a network of reactions for the thermal atomic layer deposition of WSi2 on itself. The slab was cut from the crystal at rev-vdW-DF2's lattice (a = 3.226, c = 7.858 Å), and is 8.4 Å thick, with its lowest 57% of atoms held and Si outermost. In rev-vdW-DF2 it had the lowest surface energy of 19 endings of 9 low-index faces that aren't polar, each in its smallest cell, at chemical potentials midway between those of the film's equilibria with its two neighbouring solids. In rev-vdW-DF2's tests of this slab with Cl, CO and an adatom, a finer k-mesh than the energies' moved an energy of adsorption by up to 0.005 eV (0.3%), a wider cell (where the site was the same) by 0.04 eV (2.4%), and more held layers by 0.09 eV (5.5%), where the percentages are of those energies' mean size. Its outer atoms shift off their symmetric places, in patterns that lie within 0.02 eV a cell of one another. The film is taken to be this form of the crystal, though it may grow in another, or be amorphous.", "method": "Plane-wave PAW DFT in our DFT code. rev-vdW-DF2 made the structures and vibrations, from starts that learned potentials proposed, and r²SCAN+rVV10, optB88-vdW and RPBE are single points on those structures. optB88-vdW is close kin to rev-vdW-DF2, so their agreement shows little. RPBE has no dispersion, so it binds large fragments too weakly, to the slab and to each other. A star marks what is adsorbed. Energies are electronic, with no zero-point energy unless they say so. PET-MAD ran with D3 dispersion. The slab is W24Si60, with its lowest 48 atoms held, in a cell of 1.24 nm² by 27.5 Å, with a dipole correction. Its k-mesh is 2×2 shifted for structures and 3×3 for energies, which are extrapolated from a Gaussian smearing of 0.2 eV. Each energy had a search for lower electronic states. rev-vdW-DF2's also tested for a magnet, and the other methods have spin only where it found one. In a bond or a structure the slab's atoms are marked (s) and the layer's (l), and z is from the slab's highest atom under the layer alone. Atoms count as bonded within 1.22 times the sum of their covalent radii plus 0.1 Å, and hollows of different stacking aren't told apart. Wavenumbers are with the slab held still, so by the reduced mass the stretch of a bond to one of its atoms is too low, by up to about half where that atom is much the lighter. The layer is held still too, so the stretch of a heavy atom's bond to one of its light atoms can be several times too low. The layer's copies are spectators, and whatever the equation names is added to them. Every structure has that same count, which stay whole on the slab but are arranged anew, and its energy is taken against the layer alone, as its own search arranged it, which needn't be the lowest way. What is added can squeeze the spectators into the rest of a small cell, which can cost more than on a wide face at this coverage. Only a metal atom that is added, bare or in a complex, may bond to spectators, and not if one of its ligands is their like. Any other bond to one counts as another species, and so as another step. Whether such a layer would form, or last at a process's temperature, isn't tested here.", "the_layer_alone_in_rev-vdW-DF2": {"copies_by_their_bonds": {"Cl to 1 Si": 9, "Cl to 1 Si and 1 W": 1}, "it_rebuilds_the_face": "It moves atoms of the slab by up to about 1.8 Å."}, "known_errors": ["Against 9 binding energies of H, O and small molecules on Ru, Rh and Ir, derived from measurements, the mean absolute error was 0.33 eV (29% of the mean size) in rev-vdW-DF2, 0.49 (43%) in r²SCAN+rVV10, 0.33 (29%) in optB88-vdW and 0.29 (25%) in RPBE. In rev-vdW-DF2, all of them were too strong. RPBE's error is mostly that of NH₃ and two alkanes, which it binds too weakly or not at all. In rev-vdW-DF2, 7 differences between them of over 0.2 eV (0.61 on average) were 25% off, and 100% had the right sign. So rev-vdW-DF2 missed our pass mark (0.2 eV and 25%, with differences under 50% off and 85% right in sign). Trends between faces are barely tested. No measured case had a halogen, a precursor or a large ligand, or was on Mo or a compound.", "That check is of clean faces. Among spectators only two values were checked, water's binding among O on Ru and CO's barrier to burning among O on Rh (with 0.44 of a layer, against the measured 0.5), and the mean absolute error was 0.18 eV (20% of the mean size) in rev-vdW-DF2, 0.33 (37%) in r²SCAN+rVV10, 0.18 (21%) in optB88-vdW and 0.27 (30%) in RPBE. These are too few for a pass.", "A lower arrangement may exist. A fragment that is no step's reactant has seldom had such a start.", "Of 161 random states and tops on covered faces, a search twice as long from another seed found one lower by over 0.1 eV for 29 (18%), by 1.12 eV at most, and only a higher one for 25. It found one for 1 of the 2 that had none.", "In 14 random cases with no spin in the narrower cells, VASP's r²SCAN+rVV10 gave the saddles' heights over their two ends within 0.008 eV of this program's on average (1.0% of their mean size), and 0.04 eV at worst."], "search": "The learned potential PET-MAD relaxed 124 starts, and then 64 changes to the lowest. Some were set aside, as it bonded to a spectator (23 starts); a spectator rose out of contact with the slab (7 starts); one of the slab's atoms left its site (2 starts); it broke up (2 starts). Another learned potential relaxed the lowest again. DFT relaxed 2 of the proposed structures.", "reaction": "CH4(g) + SiH4(g) → SiH2CH3* + 1.5 H2(g)", "its_energy_eV": {"covered": {"rev-vdW-DF2": 0.05, "r²SCAN+rVV10": 0.03, "optB88-vdW": -0.04, "RPBE": 1.15, "range": "1.19 eV, 375% of their mean size (0.09 eV without RPBE)", "signs": "differ"}, "clean": {"rev-vdW-DF2": -0.67, "r²SCAN+rVV10": -0.72, "optB88-vdW": -0.7, "RPBE": -0.2}}, "rise_from_the_clean_face_eV": {"rev-vdW-DF2": 0.72, "r²SCAN+rVV10": 0.75, "optB88-vdW": 0.66, "RPBE": 1.35, "range": "0.69 eV, 79% of their mean size (0.09 eV without RPBE)", "signs": "agree"}, "in_rev-vdW-DF2": {"bonded": "Si to 1 Si", "bonded_on_the_clean_face": "Si to 1 Si", "bonds_to_the_slab_Å": {"Si5–Si(s)": [2.4]}, "own_bonds_Å": {"C1–H2": 1.1, "C1–H3": 1.1, "C1–H4": 1.1, "C1–Si5": 1.87, "Si5–H6": 1.49, "Si5–H7": 1.49}, "bader_charge_e": 0.39, "bader_charges_e": {"C1": -0.73, "H2": 0.03, "H3": 0.04, "H4": 0.03, "Si5": 2.28, "H6": -0.63, "H7": -0.63}, "work_function_eV": {"the_layer_alone": 5.82, "with_it": 5.39}, "wavenumbers_cm-1": "58 102 131 164 189 271 436 599 656 696 834 868 905 1241 1403 1407 2167 2182 2950 3021 3047", "to_the_nearest_spectators_Å": ["H3–Cl(l) 2.79", "H7–Cl(l) 3.02", "Si5–Cl(l) 3.41"], "structure_Å": "C1 0.00 0.00 2.98; H2 -0.31 0.04 4.04; H3 -0.15 1.00 2.55; H4 1.07 -0.25 2.94; Si5 -1.04 -1.30 2.12; H6 -0.79 -2.64 2.71; H7 -2.49 -0.98 2.14; Si(s) -0.49 -1.43 -0.22; Cl(l) 0.38 3.49 1.41; Cl(l) -5.29 -1.33 1.07; Cl(l) -2.87 -3.98 1.07"}, "doubts": ["Some of these results are doubtful; see the notes after them."], "notes_on_the_results": {"doubts": ["SiH2CH3*, with the layer, moves an atom of the slab by about 1.73 Å, so it doesn't simply lie on the face as that was cut.", "In rev-vdW-DF2 1 of 5 starts of SiH2CH3* on the clean face didn't stay as they were. The lowest of those became SiHCH3* + H*, 0.37 eV below the given state, which may be short-lived."]}, "run_times": ["a search for a fragment's layers with the learned potential PET-MAD (102 atoms): 2,910 s on 16 vCPUs (AMD EPYC).", "anneals by molecular dynamics, and relaxations with a learned potential, and not DFT (94 atoms): 142 s on one shared H100.", "relaxations with a learned potential, and not DFT, 2 runs (94 to 101 atoms): 2 s each on one shared H100.", "rev-vdW-DF2 relaxation of a slab in our DFT code, 7 runs (94 to 101 atoms): 66 to 251 s each on 16 vCPUs (AMD EPYC, Intel Xeon).", "rev-vdW-DF2 single point on a slab in our DFT code, with a search for lower electronic states, 4 runs (94 to 101 atoms): 36 to 583 s each on 16 vCPUs (AMD EPYC, Intel Xeon).", "a search for a fragment's poses with the learned potential PET-MAD (91 atoms): 167 s on 16 vCPUs (AMD EPYC).", "a search for a fragment's poses among spectators with the learned potential PET-MAD (101 atoms): 565 s on 16 vCPUs (AMD EPYC).", "r²SCAN+rVV10 single point on a slab in our DFT code, with a search for lower electronic states, 2 runs (94 to 101 atoms): 123 to 163 s each on 16 vCPUs (AMD EPYC).", "optB88-vdW single point on a slab in our DFT code, with a search for lower electronic states, 2 runs (94 to 101 atoms): 36 to 75 s each on 16 vCPUs (AMD EPYC, Intel Xeon).", "RPBE single point on a slab in our DFT code, with a search for lower electronic states, 2 runs (94 to 101 atoms): 33 to 53 s each on 16 vCPUs (AMD EPYC, Intel Xeon).", "rev-vdW-DF2 force constants of an adsorbate by finite differences in our DFT code, 2 runs (101 atoms): 343 to 415 s each on 16 vCPUs (AMD EPYC, Intel Xeon)."]}